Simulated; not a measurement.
{"formula": "K2IF", "space_group": "P4/nmm", "property": "orbital make-up of the electronic states", "method": {"name": "r²SCAN+rVV10, with Löwdin's projections of the states", "program": "our DFT code", "known_error": "In our tests on 61 crystals, our DFT code and VASP agreed within 0.05 eV on a centre and 1 point on a share nine times in ten, but another choice of orbitals often changes a share by 10 to 60% of itself, and typically moves a centre by 0.1 eV, or by 0.3 for an early metal's d and 0.7 for a metal's p."}, "notes": ["Our DFT code projects the states on free atoms' orbitals, made orthogonal by Löwdin's method, and our own script averages over energy, so counts and shares are approximate.", "A shell's centre is the mean energy of the middle 80% of its filled states, over all its element's atoms, and its marks are the means around their 10% and 90% points. Its count includes its share of the bonds, so a formally empty shell has one too.", "What a shell has below the lowest energy that is counted, as in the 2s bands of N, O and F, is left out, so its count can be short.", "Energies are from the valence-band top, and states are counted down to −12 eV, or −17 for K 3p. A shell may have gaps between its marks, so its centre is a mean and needn't be a level. Weight in a distant band can pull a mark far out, and the centre too.", "The shares of the highest filled and the lowest empty state are means over any states that are degenerate with them. Those within 0.3 eV can differ, since a flatter band nearby can outweigh that state.", "These states are calculated without spin–orbit coupling, which would split I 5p.", "The remaining notes are on the crystal's structure and ground state.", "The gap of a halide in r²SCAN+rVV10 is typically 25 to 35% too narrow, by our tests.", "With spin–orbit coupling a gap in r²SCAN+rVV10 is usually too narrow, so it needn't be nearer the real one than the gap without."], "caution": "Some of these results are doubtful; see the notes after them.", "values": {"filled_shells": {"K 3p": {"electrons_per_atom": 6.0, "centre_eV": -11.46, "lower_mark_eV": -11.8, "upper_mark_eV": -11.0}, "I 5p": {"electrons_per_atom": 5.7, "centre_eV": -0.4, "lower_mark_eV": -0.9, "upper_mark_eV": -0.1}, "F 2p": {"electrons_per_atom": 5.9, "centre_eV": -1.54, "lower_mark_eV": -1.8, "upper_mark_eV": -1.3}}, "shares_within_0.3_eV_of_the_valence_band_top_percent": {"I 5p": 95, "F 2p": 4, "the rest": 2}, "shares_within_0.3_eV_of_the_conduction_band_bottom_percent": {"I 5p": 2, "the rest": 97}, "shares_of_the_highest_filled_state_percent": {"I 5p": 98, "F 2p": 2, "the rest": 1}, "shares_of_the_lowest_empty_state_percent": {"I 5p": 1, "the rest": 99}}, "structure": {"origin_choice": 2, "cell": {"a": 4.954, "c": 9.805}, "sites": [["K", "2a", 0.75, 0.25, 0], ["K", "2c", 0.25, 0.25, 0.3346], ["I", "2c", 0.25, 0.25, 0.6948], ["F", "2c", 0.25, 0.25, 0.0814]], "relaxed_in": "r²SCAN+rVV10", "starting_structure": "a calculated one from the Alexandria database"}, "ground_state": {"method": "r²SCAN+rVV10", "program": "our DFT code", "energy_above_hull_meV_per_atom": 3, "magnetic_order": "none"}, "notes_on_the_results": {"notes": ["The highest energy at which K 3p holds most of the states is −10.81 eV, and the next band begins 0.15 eV above that.", "The rest of the states lies in shells that aren't named, such as most elements' outer s, or in no orbital, as between the atoms. At the conduction-band bottom it is so large that the named shells are a poor description. Most metals' empty p shells aren't projected on, so their neighbours' counts and shares take in part of that weight."]}, "run_times": {"this_property": ["Our DFT code, r²SCAN+rVV10 single point with density of states (8 atoms, 75 k-points, 726-point k-mesh for the density of states): 14 s on 16 vCPUs (Intel Xeon)."]}}